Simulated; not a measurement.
{"material": "amorphous Sb₅₃Se₃₀S₁₁Te₆", "family": "selector and phase-change alloys", "design": {"base": "Sb", "second": "Te", "second_percent": 6, "third": "S", "third_percent": 11, "fourth": "Se", "fourth_percent": 30}, "nominal_atomic_percent": {"S": 11.0, "Sb": 53.0, "Se": 30.0, "Te": 6.0}, "method": "One cell of this glass, which learned potentials quenched from the melt and DFT then relaxed. One cell's values scatter about the glass's. The melts were cooled under a load, which was chosen to bring six trial glasses near their measured densities. So fast a quench leaves more disorder than a real glass has, and the composition may really crystallise or unmix. The cells were relaxed in r²SCAN+rVV10 at one k-point, without spin, first by VASP and then more tightly by our DFT code, which moved this cell's atoms by up to 0.61 Å. The density, the neighbours, the spectrum and HSE06's levels are our DFT code's, of the cells as it left them. The moduli, the formation energy and any dielectric constant are VASP's, of the cells as VASP had left them. A cell counts as relaxed if no force is over 0.15 eV/Å. A learned potential proposes how the ions follow a strain or a field, and directions in which it slides are pinned. That can leave one cell's modulus a fifth too high. The moduli are Voigt's averages, an upper bound. Neighbours are counted within 0.4 Å of the sum of their covalent radii but not across four-membered rings, and their means are over the atoms. The mean bond length averages each kind of bond's median. The formation energy is from the elements' crystals and molecules, whose runs had their own cutoff and k-meshes, with no correction. The electrons' responses are plain r²SCAN's. The spectrum is our DFT code's, of independent electrons on a 2×2×2 mesh, with the empty bands raised by HSE06's shift. Tauc's line is fitted where α is 100,000 to 400,000 per cm. The index is at 1550 nm, from that spectrum alone. The index leaves out the defects' absorption, below the Tauc gap or under 0.25 eV in r²SCAN. From that cut up to the foot of the range of Tauc's fit, or to 0.2 eV above the cut if that is higher, ε₂ is capped by a curve of Tauc's form, (1 − cut/E)², which is scaled to meet the spectrum there, so that ε₂ falls to zero with no step. That shape is a choice. The cut, and the share of ε₂ that the cap keeps, are the whole glass's. A nearly gapless cell's index can be a fifth from the others'. In plain r²SCAN this cell's gap is 0.35 eV at Γ, but 0.06 eV on the spectrum's mesh, so a gap at Γ overstates its band gap.", "check_against_measurements": {"summary": "Against measurements on chalcogenide films and glasses, this method's mean error, and its root-mean-square error in a change, were: density 3% low and 4% (32 cases, and 1 with no value); Young's modulus 14% low and 20% (32 cases); index 7% high and 11% (18 cases); dielectric constant κ 4% high and 24% (8 cases, and 2 with no value); Tauc gap 22% low and 29% (27 cases). Over amorphous materials of all sorts, they were 1% high and 2% for 50 bond lengths, and 1% high and 13% for 53 coordination numbers. Between like materials the Tauc gap did no better than predicting no change. There were too few cases to judge dielectric constant κ. No formation energy or thermal conductivity was compared. The check didn't have the cap on the spectrum, or our DFT code's relaxation, spectra and levels, so the errors with those are untested.", "properties": {"density": {"bar": "met", "least_change_taken_as_resolved": "10%"}, "Young's modulus": {"bar": "missed, with an error in a change of 20%, against a bar of 13% and 44% for predicting no change", "least_change_taken_as_resolved": "22%"}, "refractive index": {"bar": "missed, with an error in a change of 11%, against a bar of 3.5% and 22% for predicting no change", "least_change_taken_as_resolved": "13%"}, "mean bond length": {"bar": "missed, with an error in a change of 2.7% among films, against a bar of 2% and 22% for predicting no change", "least_change_taken_as_resolved": "4%"}, "mean coordination number": {"bar": "missed, with an error in a change of 13% (15% among films), against a bar of 10% and 69% for predicting no change", "least_change_taken_as_resolved": "17%"}}, "failed": {"Tauc gap, between like materials": "an error in a change of 29%, against a bar of 9% and 24% for predicting no change"}}, "atoms_in_the_cell": {"S": 11, "Sb": 54, "Se": 31, "Te": 6}, "density_g_per_cm3": 5.322, "youngs_modulus_gpa": null, "mean_coordination": 2.667, "mean_bond_length_angstrom": 2.692, "formation_energy_ev_per_atom": -0.089, "refractive_index": 4.068, "tauc_gap_ev": 0.862, "bulk_modulus_gpa": null, "shear_modulus_gpa": null, "hse06_gap_between_levels_at_gamma_ev": 0.513, "failures": ["It gave no response to a field. As VASP had left it, its ε∞ was very uneven or far too large, as a level in the gap can make it, and is left out."], "structure_from_the_learned_potential": {"cubic_cell_side_angstrom": 14.441, "positions_angstrom": {"S": [[10.84, 12.527, 14.218], [10.051, 1.119, 7.405], [7.078, 9.851, 2.574], [9.627, 3.15, 0.998], [8.005, 13.205, 4.506], [7.64, 8.903, 5.731], [13.598, 12.013, 4.984], [12.112, 1.072, 12.973], [4.495, 8.482, 7.808], [5.988, 4.811, 12.019], [12.98, 9.828, 0.909]], "Sb": [[6.27, 3.692, 8.67], [4.616, 12.695, 1.977], [7.244, 4.025, 1.741], [13.448, 5.586, 9.309], [7.027, 7.563, 7.663], [3.722, 9.521, 5.556], [1.942, 6.655, 3.666], [8.774, 13.422, 7.948], [0.097, 7.043, 14.047], [4.123, 6.458, 13.624], [2.383, 10.979, 2.871], [7.434, 8.967, 11.816], [7.788, 14.187, 12.457], [9.866, 0.537, 0.444], [13.553, 9.239, 3.301], [14.144, 0.369, 11.543], [11.706, 1.068, 9.217], [3.193, 3.908, 8.643], [0.073, 8.558, 11.589], [10.935, 8.84, 8.768], [6.345, 7.552, 4.074], [2.302, 1.9, 2.938], [9.305, 4.239, 9.043], [2.66, 11.843, 7.03], [10.408, 11.536, 3.736], [1.599, 6.659, 10.001], [1.446, 13.053, 4.696], [4.597, 0.161, 7.579], [12.314, 11.409, 9.118], [11.719, 3.291, 11.915], [8.315, 4.955, 12.858], [1.187, 11.225, 0.127], [0.57, 13.834, 1.141], [1.734, 5.138, 12.479], [3.88, 3.987, 0.675], [8.585, 4.316, 5.413], [5.93, 2.434, 11.224], [13.509, 4.365, 5.461], [5.423, 10.229, 0.688], [1.632, 11.272, 10.725], [8.715, 6.097, 3.157], [12.392, 12.326, 1.661], [14.254, 1.743, 4.431], [12.166, 13.854, 5.78], [3.949, 3.294, 4.867], [11.403, 4.361, 2.234], [5.977, 11.864, 4.396], [8.99, 11.161, 1.268], [3.737, 14.279, 12.192], [11.774, 7.604, 11.234], [13.234, 2.061, 1.758], [4.858, 10.358, 9.419], [7.412, 14.304, 1.97], [10.354, 8.636, 0.501]], "Se": [[8.695, 1.993, 11.376], [6.207, 0.921, 14.139], [0.776, 10.542, 8.272], [4.397, 14.059, 5.034], [14.153, 3.309, 11.163], [9.592, 6.016, 7.149], [11.308, 0.427, 2.592], [10.698, 11.829, 6.951], [4.846, 8.559, 11.308], [13.621, 3.41, 7.866], [5.923, 5.749, 6.066], [4.757, 5.047, 2.9], [3.137, 2.775, 10.929], [1.422, 8.37, 5.64], [13.589, 14.24, 7.954], [2.013, 4.903, 5.674], [10.565, 9.559, 12.51], [8.957, 6.254, 10.661], [6.001, 13.683, 10.607], [13.816, 6.658, 2.987], [2.247, 13.792, 10.063], [1.328, 0.882, 13.541], [13.832, 12.087, 11.913], [1.443, 4.066, 1.694], [7.08, 11.127, 13.237], [6.623, 1.738, 7.044], [3.406, 11.852, 13.193], [11.106, 9.016, 4.097], [2.582, 1.797, 7.188], [6.984, 2.058, 3.408], [11.032, 3.278, 4.782]], "Te": [[7.621, 7.339, 14.396], [13.024, 7.647, 7.322], [11.859, 5.5, 13.8], [7.685, 10.476, 9.11], [10.319, 13.149, 10.394], [2.569, 8.206, 0.774]]}}, "structure_relaxed_by_dft": {"cubic_cell_side_angstrom": 14.681, "positions_angstrom": {"S": [[11.218, 12.766, 14.582], [10.125, 0.938, 7.35], [7.581, 9.953, 2.757], [9.712, 3.164, 1.037], [8.169, 13.558, 5.093], [7.786, 9.034, 5.939], [14.037, 12.321, 5.071], [12.408, 1.002, 13.21], [4.601, 8.654, 7.896], [6.359, 4.674, 12.431], [13.098, 10.076, 0.828]], "Sb": [[6.68, 3.786, 8.941], [4.873, 12.712, 2.274], [7.369, 4.076, 1.865], [13.171, 5.55, 9.35], [6.963, 7.817, 7.903], [3.442, 9.858, 5.106], [1.976, 6.711, 3.63], [8.83, 13.492, 7.599], [0.104, 7.513, 14.019], [3.902, 6.426, 13.765], [2.334, 11.639, 3.054], [7.449, 8.969, 12.277], [7.828, 14.103, 12.722], [10.147, 0.487, 0.387], [13.933, 9.36, 3.208], [14.385, 0.47, 11.675], [11.605, 0.829, 9.321], [3.671, 4.244, 9.022], [0.074, 8.779, 11.436], [10.926, 8.992, 8.91], [6.527, 7.709, 4.269], [2.193, 2.01, 3.215], [9.948, 4.509, 9.291], [2.936, 11.909, 7.081], [10.634, 11.545, 3.69], [1.139, 6.449, 10.174], [1.577, 13.536, 5.07], [4.679, 0.42, 7.788], [12.333, 11.513, 9.175], [11.832, 3.192, 12.176], [8.733, 5.011, 13.086], [1.042, 11.756, 14.362], [0.593, 14.24, 0.908], [1.408, 5.177, 12.772], [3.857, 4.046, 0.732], [8.646, 4.432, 5.631], [6.227, 2.413, 11.415], [13.297, 4.58, 5.413], [5.608, 10.056, 1.286], [1.743, 11.477, 10.707], [8.806, 6.145, 3.346], [12.7, 12.561, 1.842], [14.305, 2.006, 4.489], [12.457, 14.04, 5.864], [3.921, 3.492, 5.026], [11.537, 4.41, 2.118], [6.024, 12.367, 5.006], [9.267, 11.265, 1.199], [3.772, 14.518, 12.338], [11.901, 7.883, 11.387], [13.424, 2.147, 1.742], [4.935, 10.258, 9.721], [7.651, 14.629, 1.926], [10.818, 8.874, 0.543]], "Se": [[8.791, 1.565, 11.543], [6.324, 0.717, 14.453], [0.932, 10.81, 8.289], [4.547, 14.571, 5.213], [14.092, 3.216, 11.023], [9.95, 6.043, 7.217], [11.525, 0.477, 2.583], [10.992, 11.941, 6.9], [5.059, 8.28, 11.444], [13.639, 3.563, 7.757], [6.066, 5.869, 6.197], [4.846, 5.097, 2.903], [3.313, 3.1, 11.232], [1.254, 8.538, 5.482], [13.677, 14.424, 8.125], [2.046, 5.166, 5.733], [10.779, 9.762, 12.749], [9.202, 6.425, 10.871], [6.003, 13.615, 10.959], [14.146, 6.818, 2.723], [2.311, 14.083, 10.187], [1.403, 1.051, 13.601], [14.265, 12.319, 12.179], [1.474, 4.128, 1.815], [6.686, 10.993, 13.78], [6.736, 1.881, 7.211], [3.44, 12.14, 13.432], [11.506, 9.124, 4.1], [2.793, 2.25, 7.493], [7.155, 2.006, 3.438], [11.056, 3.313, 4.709]], "Te": [[7.886, 7.255, 14.637], [13.183, 7.847, 7.589], [12.204, 5.418, 13.911], [7.714, 10.562, 9.389], [10.456, 13.144, 10.493], [2.551, 8.484, 0.453]]}}, "structure_as_vasp_had_left_it": {"cubic_cell_side_angstrom": 14.644, "positions_angstrom": {"S": [[11.12, 12.683, 14.582], [10.284, 1.16, 7.554], [7.366, 10.008, 2.737], [9.68, 3.1, 1.095], [8.115, 13.488, 4.506], [7.794, 9.021, 5.882], [13.959, 12.37, 4.945], [12.3, 0.963, 13.214], [4.633, 8.713, 7.87], [6.237, 4.741, 12.301], [13.02, 9.958, 0.879]], "Sb": [[6.6, 3.788, 8.861], [4.698, 12.743, 2.012], [7.36, 4.064, 1.864], [13.249, 5.511, 9.461], [6.973, 7.819, 7.856], [3.484, 9.807, 5.052], [1.965, 6.63, 3.639], [9.08, 13.678, 8.083], [0.081, 7.387, 14.015], [3.986, 6.483, 13.779], [2.265, 11.522, 2.991], [7.463, 8.98, 12.169], [7.797, 14.166, 12.717], [10.022, 0.417, 0.491], [13.784, 9.235, 3.265], [14.323, 0.505, 11.722], [12.042, 1.076, 9.298], [3.547, 4.12, 8.91], [0.072, 8.76, 11.482], [10.944, 8.983, 8.873], [6.487, 7.7, 4.235], [2.216, 1.949, 3.151], [9.696, 4.354, 9.338], [2.926, 11.881, 7.005], [10.532, 11.458, 3.778], [1.252, 6.501, 10.093], [1.61, 13.505, 4.968], [4.743, 0.299, 7.691], [12.416, 11.486, 9.168], [11.706, 3.202, 12.235], [8.582, 5.031, 13.102], [0.988, 11.646, 14.276], [0.571, 14.119, 0.929], [1.561, 5.171, 12.679], [3.9, 4.052, 0.727], [8.645, 4.424, 5.616], [6.177, 2.426, 11.362], [13.289, 4.533, 5.512], [5.517, 10.106, 1.07], [1.736, 11.455, 10.609], [8.814, 6.158, 3.322], [12.62, 12.457, 1.881], [14.308, 1.983, 4.482], [12.477, 14.12, 5.822], [3.945, 3.406, 4.988], [11.509, 4.377, 2.166], [6.062, 12.219, 4.601], [9.18, 11.261, 1.253], [3.77, 14.448, 12.277], [11.855, 7.856, 11.386], [13.386, 2.093, 1.742], [4.957, 10.344, 9.68], [7.506, 14.532, 2.062], [10.674, 8.801, 0.568]], "Se": [[8.752, 1.6, 11.394], [6.318, 0.902, 14.31], [0.913, 10.75, 8.191], [4.565, 14.448, 5.114], [14.072, 3.348, 11.301], [9.961, 5.939, 7.301], [11.5, 0.426, 2.631], [10.941, 12.053, 6.981], [4.998, 8.395, 11.445], [13.693, 3.477, 7.874], [6.063, 5.874, 6.2], [4.829, 5.103, 2.928], [3.269, 3.023, 11.156], [1.314, 8.464, 5.495], [13.863, 14.371, 8.012], [2.05, 5.056, 5.74], [10.709, 9.744, 12.742], [9.135, 6.382, 10.876], [5.997, 13.65, 10.883], [14.059, 6.683, 2.796], [2.282, 14.068, 10.118], [1.403, 1.019, 13.633], [14.183, 12.318, 12.086], [1.482, 4.08, 1.758], [6.793, 11.063, 13.644], [6.778, 1.845, 7.166], [3.381, 12.018, 13.296], [11.345, 8.974, 4.11], [2.785, 2.06, 7.391], [7.084, 2.049, 3.484], [11.055, 3.275, 4.768]], "Te": [[7.777, 7.31, 14.623], [13.208, 7.782, 7.594], [12.003, 5.481, 13.95], [7.78, 10.612, 9.407], [10.611, 13.292, 10.519], [2.483, 8.426, 0.553]]}}, "notes_on_the_results": {"why_null": "Values of youngs_modulus_gpa, bulk_modulus_gpa and shear_modulus_gpa that aren't known to be sound are left out."}, "run_times": ["melt and quench on a learned NEP in LAMMPS, and an anneal on PET-MAD-S 1.6, 6 runs (98 to 102 atoms): 738 to 1,256 s each on 4 vCPUs (AMD EPYC, Intel Xeon).", "r²SCAN+rVV10 relaxation in our DFT code, 5 runs (98 to 102 atoms): 285 to 395 s each on 8 vCPUs (AMD EPYC, Intel Xeon).", "r²SCAN optical spectrum and HSE06 levels in our DFT code, 5 runs (98 to 102 atoms): 139 to 150 s each on 16 vCPUs (AMD EPYC)."]}